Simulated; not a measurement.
{"molecule": "Ru(acac)3", "what": "The cross section and rate for the ionisation of tris(acetylacetonato)ruthenium by electrons, with its polarisability, in the gas", "formula": "C15H21O6Ru", "ligands": {"acac": "acetylacetonato"}, "about": "Each species is calculated as one molecule in vacuum, in its lowest form found. Molecules are chosen to fill series, and some have never been made.", "series": ["The ions of M(acac)3, in the gas", "The ions of RuX3, in the gas", "The ions of Ru(acac)ₙ, in the gas"], "method": {"structure": "The lowest form found of the neutral, a doublet, from starts that the learned potential OrbMol-v2 proposed. It was relaxed in ωB97X-D3(BJ), in PySCF.", "cross_section": "The binary-encounter-Bethe (BEB) model of Kim and Rudd (Phys. Rev. A 50, 3954), a formula with no fitted constant, on the binding and kinetic energies of Hartree–Fock orbitals from PySCF 2.15.1. Those are in def2-TZVP. The level with the largest share (63%) of the orbital that ωB97X-D3(BJ)'s ion lacks is moved to ωB97M-V's vertical ionisation energy, as is any that lies above that, and the others keep Hartree–Fock's energies, which are often too deep. The rates depend strongly on those levels, so they're rougher than the peak. It's the total over all the ions that a collision gives, but leaves out excitation followed by autoionisation. Orbitals of like energies are listed together. Atoms beyond Ne have that basis uncontracted, and SBKJC core potentials, after Huo and Kim (Chem. Phys. Lett. 319, 576). Ionisation from those cores is left out.", "on_G₀W₀'s_levels": "The same sum, on ωB97X-D3(BJ)'s orbitals in that basis, with their binding energies from PySCF's G₀W₀ (density-fitted, by analytic continuation), and with no level moved. Each estimates a band of the photoelectron spectrum, without spin–orbit coupling, though beyond about 20 eV a real band often breaks up into satellites. Levels that DFT puts deeper than 40 eV only keep DFT's energies, and are marked so. A level's make-up is Löwdin's, in the free atoms' orbitals. Each spin has levels of its own, which only roughly stand for the ion's multiplets.", "dipole_and_polarisability": "ωB97M-V without its VV10 term, in PySCF, with all electrons in x2c-TZVPPall and diffuse functions. The polarisability is the electronic part alone, from the dipole in small static fields."}, "checks_against_measurements": ["On 1 measured peak cross section of a transition metal's compound, BEB on Hartree–Fock's levels is off by 0.30 Å² (2.0%), but that is too few to judge. BEB on G₀W₀'s levels is off by 9.7%.", "The rates, and the cross sections away from the peak, aren't checked.", "On 23 measured first photoelectron bands of transition metals' compounds (mostly closed shells), G₀W₀ is off by a mean of 0.25 eV (2.6%) and at most 0.7 eV, which passes the limit of 5% that was set beforehand. Their deeper levels aren't checked.", "On 16 measured polarisabilities (of hydrides, halides, three metallocenes and OsO4), ωB97M-V is off by a mean of 0.31 Å³ (3.6%), which passes the limit of 6% that was set beforehand, as do its trends. It had no case like this one, so this counts as unchecked."], "vertical_ionisation_energy_eV": {"ωB97M-V": 6.92, "PBE0-D3(BJ)": 6.54, "r²SCAN-D4": 6.24, "B2GP-PLYP-D3(BJ)": 6.63}, "Hartree–Fock_orbitals_[binding_eV,kinetic_eV,electrons]": [[8.7, 42.4, 3], [9.0, 37.8, 3], [10.3, 74.7, 1], [10.6, 70.3, 1, "moved to the ionisation energy"], [10.9, 74.6, 1], [11.2, 60.4, 2], [11.2, 70.0, 1], [11.8, 59.7, 4], [12.1, 61.1, 1], [12.7, 55.9, 3], [13.0, 55.7, 3], [13.5, 48.9, 4], [13.8, 43.4, 2], [14.2, 44.7, 3], [14.5, 42.0, 3], [14.7, 33.9, 6], [15.0, 41.6, 1], [15.1, 30.7, 4], [15.2, 35.7, 7], [15.9, 31.7, 4], [16.2, 41.0, 6], [16.2, 46.9, 2], [16.5, 35.0, 5], [17.0, 38.8, 1], [17.9, 38.0, 6], [18.5, 49.6, 5], [18.7, 49.5, 1], [19.7, 53.9, 4], [20.3, 51.7, 2], [21.7, 47.4, 6], [25.8, 37.6, 6], [27.4, 40.1, 6], [28.7, 44.6, 6], [37.2, 70.5, 12], [59.8, 60.5, 3], [61.8, 60.4, 2], [62.6, 60.4, 1], [87.6, 37.6, 1], [89.4, 37.5, 1], [306.4, 435.9, 30], [558.9, 794.4, 12]], "BEB_cross_section_Å²": {"8 eV": 0.0948, "10 eV": 0.797, "12 eV": 2.08, "15 eV": 5.08, "20 eV": 13.9, "30 eV": 28.5, "50 eV": 42.0, "70 eV": 45.9, "100 eV": 45.9, "200 eV": 37.9, "500 eV": 22.9, "1000 eV": 14.1}, "its_peak": {"eV": 84, "Å²": 46.4}, "BEB_rate_coefficient_for_Maxwellian_electrons_m³_per_s": {"kT = 2 eV": {"value": 1.2e-15, "with_the_methods'_highest_and_lowest_ionisation_energies": [1.2e-15, 1.4e-15]}, "kT = 3 eV": {"value": 8.5e-15, "with_the_methods'_highest_and_lowest_ionisation_energies": [8.5e-15, 9e-15]}, "kT = 5 eV": {"value": 5.3e-14, "with_the_methods'_highest_and_lowest_ionisation_energies": [5.3e-14, 5.4e-14]}, "kT = 10 eV": {"value": 2.9e-13, "with_the_methods'_highest_and_lowest_ionisation_energies": [2.9e-13, 2.9e-13]}}, "on_G₀W₀'s_levels": {"G₀W₀_levels_[binding_eV,kinetic_eV,electrons,make-up]": [[7.2, 65.6, 1, "45% Ru 4d, 29% O 2p"], [7.2, 72.9, 1, "75% Ru 4d"], [7.6, 57.5, 1, "41% C 2p, 37% O 2p"], [7.6, 62.6, 1, "35% Ru 4d, 32% O 2p"], [7.7, 73.7, 1, "72% Ru 4d"], [8.4, 43.8, 2, "60% C 2p, 36% O 2p"], [8.4, 51.7, 1, "44% C 2p, 33% Ru 4d"], [8.5, 41.5, 1, "63% C 2p, 26% O 2p"], [8.6, 54.8, 1, "40% C 2p, 39% Ru 4d"], [9.2, 60.4, 1, "36% Ru 4d, 30% C 2p"], [9.5, 63.5, 2, "67% O 2p, 28% C 2p"], [10.1, 61.7, 4, "58% O 2p, 28% C 2p"], [10.8, 58.3, 3, "62% O 2p, 21% C 2p"], [11.1, 57.9, 3, "50% O 2p, 26% C 2p"], [12.0, 49.7, 4, "53% O 2p, 31% C 2p"], [12.5, 43.6, 3, "42% C 2p, 36% O 2p"], [12.7, 44.9, 2, "40% O 2p, 32% C 2p"], [12.8, 43.9, 2, "42% C 2p, 33% O 2p"], [13.0, 44.5, 1, "43% C 2p, 29% O 2p"], [13.5, 35.6, 6, "53% C 2p, 30% H 1s"], [13.7, 39.9, 4, "48% C 2p, 26% H 1s"], [14.0, 34.0, 7, "53% C 2p, 31% H 1s"], [14.1, 30.0, 1, "56% C 2p, 36% H 1s"], [14.3, 45.8, 6, "51% C 2p, 34% O 2p"], [14.7, 32.2, 8, "57% C 2p"], [15.0, 33.6, 4, "56% C 2p, 24% O 2p"], [15.9, 36.4, 6, "55% C 2p"], [16.3, 50.1, 6, "42% O 2p, 37% C 2p"], [17.1, 54.2, 4, "40% O 2p, 22% C 2p"], [17.7, 52.3, 2, "48% O 2p"], [19.0, 47.8, 6, "37% C 2p, 27% C 2s"], [22.3, 38.6, 6, "44% C 2s, 30% C 2p"], [23.7, 41.1, 6, "48% C 2s, 22% C 2p"], [24.3, 45.6, 6, "54% C 2s, 22% C 2p"], [31.1, 71.1, 12, "57% O 2s"], [53.0, 60.5, 4, "98% Ru 4p", "DFT's"], [54.2, 60.5, 2, "98% Ru 4p", "DFT's"], [77.0, 37.6, 2, "97% Ru 4s", "DFT's"], [280.3, 435.4, 30, "99% C 1s", "DFT's"], [522.8, 793.8, 12, "100% O 1s", "DFT's"]], "BEB_cross_section_Å²": {"8 eV": 0.204, "10 eV": 1.68, "12 eV": 4.04, "15 eV": 9.23, "20 eV": 21.0, "30 eV": 38.2, "50 eV": 52.8, "70 eV": 56.4, "100 eV": 55.5, "200 eV": 45.0, "500 eV": 26.9, "1000 eV": 16.4}, "its_peak": {"eV": 78, "Å²": 56.6}, "BEB_rate_coefficient_for_Maxwellian_electrons_m³_per_s": {"kT = 2 eV": 2.3e-15, "kT = 3 eV": 1.5e-14, "kT = 5 eV": 8.2e-14, "kT = 10 eV": 4e-13}, "agreement": "Its first level, at 7.20 eV, is 4% above ωB97M-V's vertical ionisation energy without its spin–orbit shift. Its peak is 22% above that on Hartree–Fock's levels, and its rate at kT = 3 eV is 72% above theirs."}, "in_ωB97M-V": {"dipole_moment_D": 0.85, "mean_polarisability_Å³": 37.7}, "atoms_in_ωB97X-D3(BJ)_Å": "Ru 0.000 0.000 0.000; C 0.204 -4.222 -0.538; C 0.535 -2.854 0.006; O -0.306 -1.945 -0.318; C 1.664 -2.681 0.813; C 2.015 -1.491 1.490; C 3.186 -1.499 2.444; O 1.412 -0.384 1.396; H 0.123 -4.161 -1.634; H -0.781 -4.530 -0.155; H 0.954 -4.976 -0.264; H 2.279 -3.561 1.004; H 3.938 -0.778 2.087; H 2.846 -1.156 3.433; H 3.647 -2.491 2.537; C -3.270 0.828 2.643; C -2.068 1.063 1.760; O -1.455 0.016 1.405; C -1.704 2.387 1.422; C -0.550 2.758 0.724; C -0.210 4.219 0.559; O 0.307 1.961 0.206; H -3.730 1.764 2.987; H -4.012 0.241 2.080; H -2.966 0.225 3.512; H -2.330 3.189 1.812; H -0.094 4.440 -0.513; H -0.973 4.879 0.992; H 0.760 4.416 1.041; C -2.433 0.789 -3.424; C -1.205 0.513 -2.587; O -1.436 0.400 -1.341; C 0.048 0.406 -3.217; C 1.284 0.146 -2.596; C 2.536 0.080 -3.438; O 1.478 -0.048 -1.354; H -2.197 0.918 -4.488; H -2.930 1.694 -3.044; H -3.139 -0.047 -3.304; H 0.064 0.539 -4.299; H 2.332 0.214 -4.509; H 3.234 0.861 -3.099; H 3.027 -0.891 -3.275", "run_times": ["ωB97X-D3(BJ) relaxations of a neutral species, with its vibrations, and its single points in four functionals and with spin–orbit coupling, and its ions at that structure, its Hartree–Fock orbitals and its dipole in small fields, in PySCF (43 atoms): 13,221 s on 32 vCPUs (AMD EPYC).", "ωB97X-D3(BJ) single points of a neutral and its cation, with the neutral's Hartree–Fock orbitals and G0W0 levels, in PySCF (43 atoms): 4,062 s on 60 vCPUs (Intel Xeon)."]}